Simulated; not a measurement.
{"formula": "MgSnAsP", "space_group": "Cc", "property": "spin–orbit splittings at the band edges", "method": {"name": "r²SCAN with spin–orbit coupling", "program": "dft", "known_error": "In our tests on 11 semiconductors with no atom heavier than tellurium, r²SCAN's split-off energies were typically 5% under the measured ones (in Carrier and Wei, arXiv:cond-mat/0403409), while its gaps are usually too narrow, and its spin splittings have had only one test against measurement (Sakano et al., arXiv:1205.3005)."}, "notes": ["The bands, and so the gap, were made self-consistent with spin–orbit coupling, with no atom moved.", "The remaining notes are on the crystal's structure and ground state.", "The gap in r²SCAN+rVV10 is typically 20 to 30% too narrow, by our tests."], "values": {"r²SCAN_gap_without_the_coupling_eV": 1.39, "r²SCAN_gap_with_the_coupling_eV": 1.36, "valence_top_at": "Γ", "conduction_bottom_at": "Γ", "valence_split_off_energy_eV": 0.19, "valence_spin_splitting_meV": 0, "valence_spin_splitting_coefficient_α_eV_Å": 0.19, "conduction_spin_splitting_meV": 0, "conduction_spin_splitting_coefficient_α_eV_Å": 0.18}, "structure": {"cell": {"a": 8.455, "b": 8.457, "c": 7.181, "beta": 125.78}, "sites": [["Mg", "4a", 0, 0.1332, 0], ["Sn", "4a", 0.0102, 0.3784, 0.5001], ["As", "4a", 0.131, 0.1234, 0.7495], ["P", "4a", 0.1301, 0.3782, 0.2507]], "relaxed_in": "r²SCAN+rVV10", "starting_structure": "a calculated one from the Open Quantum Materials Database"}, "ground_state": {"method": "r²SCAN+rVV10", "program": "dft", "energy_above_hull_meV_per_atom": 2, "magnetic_order": "none"}, "notes_on_the_results": {"notes": ["Without the coupling, the valence edge at Γ has three levels within 136 meV. With it, the second pair of levels there lies 105 meV lower than the first, and the third 263 meV lower. That fits one threefold level which the crystal field has split, with a split-off energy of 187 meV, though the levels' orbitals weren't examined.", "Without the coupling, the conduction edge isn't a threefold level that lies clear of the other bands, so it gets no split-off energy.", "Spins at the valence edge: the band's two branches lie within 1 meV of each other. Near Γ they part by 2αk, with a linear coefficient α of 0.19 eV Å roughly along [1 0 2], 0.06 along [0 1 0], and next to nothing at right angles to both. The spins keep mostly to one axis, along [0 1 0]. Their component along it makes up 93% of their squared length, with each direction of k weighted by its splitting squared. Rashba's pattern makes up 70% of the spins' squared length, with the same weights.", "Spins at the conduction edge: the band's two branches lie within 1 meV of each other. Near Γ they part by 2αk, with a linear coefficient α of 0.18 eV Å roughly across [3 0 1] and next to nothing along it. The spins circle round the point at right angles to k, in Rashba's pattern. Their component along any one axis makes up at most 58% of their squared length, with each direction of k weighted by its splitting squared. Rashba's pattern makes up 96% of the spins' squared length, with the same weights."]}, "run_times": {"this_property": ["r²SCAN single point, 2 runs (8 atoms): 8 s (48 k-points) and 18 s (200 k-points) on 4 vCPUs (AMD EPYC).", "r²SCAN single point with band energies, 2 runs (8 atoms, 48 k-points): 11 s (bands at 20 k-points) and 23 s (bands at 106 k-points) on 4 vCPUs (AMD EPYC).", "r²SCAN+SOC single point with band energies (8 atoms, 48 k-points, with a search for the band edges over many further k-points): 26 s on 16 vCPUs (AMD EPYC).", "Together these used 11 vCPU-minutes."]}}